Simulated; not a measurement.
{"reaction": "MnF3 → MnF2 + F", "what": "Loss of F from manganese trifluoride as a radical, in the gas", "about": "Each species is calculated as one uncharged molecule in vacuum, in its lowest form found, whatever its form in a real solid, liquid or vapour. Molecules are chosen to fill series, and some have never been made.", "series": ["Loss of F from MF3 as a radical, in the gas", "Loss of X from MnX3 as a radical, in the gas", "Loss of F from MnFₙ as a radical, in the gas"], "method": {"program": "The DFT code, in Gaussian basis sets, with all electrons and scalar relativity (X2C).", "structures": "Shapes, conformers and spins were searched with the learned potential OrbMol-v2. The lowest few of each spin were then relaxed in PBE0-D3(BJ), which also gave the harmonic vibrations. That used x2c-TZVPPall on C and H, and the energies' basis on other atoms.", "energies": "Single points on those structures, each with a search for lower electronic states, in x2c-TZVPPall (quadruple zeta from K on) with added diffuse functions, and with no counterpoise correction. Open shells are unrestricted, and so is a singlet where that lowers it. Each species has the spin that is lowest in ωB97M-V, which is the main method. ωB97M(2) is a double hybrid. Its second-order term can fail badly for a partly filled d shell, above all in the first row.", "CCSD(T)": "On restricted Hartree–Fock orbitals, in x2c-TZVPPall, plus MP2's change on going to x2c-QZVPPall with added diffuse functions. Hf to Hg instead have cc-pwCVTZ-PP and cc-pwCVQZ-PP, with core potentials. The valence is correlated, with any shells just under it, and the rest is frozen. It isn't extrapolated to a complete basis.", "thermal_terms": "An ideal gas at 1 bar, of rigid rotors with PBE0-D3(BJ)'s unscaled harmonic vibrations. The entropy of modes under about 100 cm⁻¹ is damped by Grimme's formula. Only one conformer counts, so entropies and free energies of floppy molecules are rough. All the methods share these terms, and the spin–orbit shift.", "charges_and_bond_orders": "Intrinsic charges and spin populations come from the DFT code's own form of intrinsic atomic orbitals, and bond orders are Wiberg–Mayer indices in similar orbitals.", "spin_orbit_coupling": "Only degenerate radicals' first-order lowering is counted, from their PBE0 orbitals, or for a free atom from the DFT code's built-in PBE atom."}, "check_against_measurements": "On 30 measured transition metals' bond enthalpies (nearly all to F, Cl or methyl, and none of them to Zr or Hf), ωB97M-V is off by a mean of 18 kJ/mol (4.8%), and passes the marks that were set beforehand. Its changes between like molecules are 23% off, and 47 of the 49 clear ones have the right sign. The other methods' mean errors are PBE0-D3(BJ) 3.7%, r²SCAN-D4 6.2%, ωB97M(2) 5.3%, CCSD(T) 3.8% on 25. CCSD(T)'s leaves out 1 case with a free Cu atom or opposed spins, withheld by a rule made after this check showed that such values can be far off.", "check_of_the_search": "Of 139 random reactions that were searched again, with 2.5 times the effort and other random starts, 0 of 263 species and 2 of 32 saddles came out over 4 kJ/mol lower. The largest fall in a barrier was 41 kJ/mol (13%). The reaction enthalpies moved by a mean of 0.1 kJ/mol (0.04%). That leaves out 1 whose repeat hadn't ended.", "products_less_reactants": {"enthalpy_at_298_K_kJ_per_mol": {"ωB97M-V": 308.7, "PBE0-D3(BJ)": 303.6, "r²SCAN-D4": 352.1, "ωB97M(2)": 315.9, "CCSD(T)": 294.3}, "agreement": "The 5 values agree on its sign. They span 58 kJ/mol, or 19% of ωB97M-V's.", "its_parts_kJ_per_mol": {"ωB97M-V electronic energy": 313.1, "spin–orbit shift": -1.7, "PBE0-D3(BJ) zero-point energy": -6.8, "heating to 298 K": 4.1}, "PBE0-D3(BJ)_entropy_at_298_K_J_per_mol_K": 115, "ωB97M-V_Gibbs_energy_at_1_bar_kJ_per_mol": {"298 K": 274, "500 K": 251, "700 K": 228}, "D3(BJ)_dispersion's_part_of_PBE0's_value_kJ_per_mol": 1.5}, "the_broken_bond_in_PBE0-D3(BJ)": {"ligand": "F", "distances_Å": {"Mn–F": 1.742}, "bond_order": 0.63, "relaxed_force_constant_N_per_m": 425, "ligand's_intrinsic_charge_e": -0.61, "ligand's_Bader_charge_e": -0.66, "electronic_energy_to_part_the_unrelaxed_fragments_kJ_per_mol": 412, "their_relaxation_afterwards_kJ_per_mol": {"the rest": -104, "the ligand": 0}}, "ceilings_on_the_rate": {"method": "A rough ceiling, as no path was searched: the equilibrium constant, times the rate at which the two products would rejoin if every collision of hard spheres 5 Å across did so, and at most kT/h. A barrier to rejoining, a change of spin or the need to line up makes the real rate lower, perhaps by powers of ten. It's the forward rate alone, in the high-pressure limit, so a small molecule at a reactor's pressure can be far slower, and a surface far faster. The rates aren't checked against measurements, and an error of 10 kJ/mol changes one 8-fold at 300 °C. The methods share their entropies, whose error can be tenfold too, and isn't in the spread.", "200 °C": {"log10_of_the_rate_per_s": {"ωB97M-V": -18.1, "PBE0-D3(BJ)": -17.5, "r²SCAN-D4": -22.9, "ωB97M(2)": -18.9, "CCSD(T)": -16.5}, "spread_across_methods_in_powers_of_ten": 6.4, "in_ωB97M-V": {"set_by": "the products' parting", "ΔH_kJ_per_mol": 310, "log10_of_the_prefactor_of_exp(−ΔH/RT)_per_s": 16.1}}, "300 °C": {"log10_of_the_rate_per_s": {"ωB97M-V": -12.2, "PBE0-D3(BJ)": -11.7, "r²SCAN-D4": -16.1, "ωB97M(2)": -12.8, "CCSD(T)": -10.9}, "spread_across_methods_in_powers_of_ten": 5.3, "in_ωB97M-V": {"set_by": "the products' parting", "ΔH_kJ_per_mol": 310, "log10_of_the_prefactor_of_exp(−ΔH/RT)_per_s": 16.1}}, "400 °C": {"log10_of_the_rate_per_s": {"ωB97M-V": -8.0, "PBE0-D3(BJ)": -7.6, "r²SCAN-D4": -11.4, "ωB97M(2)": -8.6, "CCSD(T)": -6.9}, "spread_across_methods_in_powers_of_ten": 4.5, "in_ωB97M-V": {"set_by": "the products' parting", "ΔH_kJ_per_mol": 311, "log10_of_the_prefactor_of_exp(−ΔH/RT)_per_s": 16.1}}}, "species": [{"species": "MnF3", "name": "manganese trifluoride", "formula": "F3Mn", "spin": "quintet", "⟨S²⟩_in_ωB97M-V": 6.026, "spins_tried": ["singlet", "triplet", "quintet"], "starts_relaxed": {"by the learned potential": 30, "by DFT, until clearly higher": 15}, "in_PBE0-D3(BJ)": {"bonds_to_the_centre": [{"ligand": "F", "count": 1, "distances_Å": {"Mn–F": 1.718}, "bond_order": 0.75, "relaxed_force_constant_N_per_m": 448, "ligand's_intrinsic_charge_e": -0.54}, {"ligand": "F", "count": 2, "distances_Å": {"Mn–F": 1.742}, "bond_order": 0.63, "relaxed_force_constant_N_per_m": 425, "ligand's_intrinsic_charge_e": -0.61}], "angles_degrees": {"F–Mn–F": [106, 148]}, "centre's_charge_e": {"intrinsic": 1.76, "Bader": 1.93}, "centre's_intrinsic_spin_population": 3.79, "dipole_moment_D": 1.39, "highest_filled_level_eV": -9.75, "orbital_gap_eV": 5.01, "zero_point_energy_kJ_per_mol": 16.3, "entropy_at_298_K_J_per_mol_K": 314, "strongest_harmonic_infrared_bands_[cm⁻¹,km/mol]": [[171, 3], [184, 77], [662, 11], [739, 127], [780, 269]], "atoms_Å": "Mn 0.000 0.000 0.000; F 0.341 1.024 -1.337; F 1.467 -0.082 0.936; F -1.660 -0.497 -0.181"}}, {"species": "MnF2", "name": "manganese difluoride", "formula": "F2Mn", "spin": "sextet", "⟨S²⟩_in_ωB97M-V": 8.758, "spins_tried": ["doublet", "quartet", "sextet"], "starts_relaxed": {"by the learned potential": 22, "by DFT, until clearly higher": 9}, "in_PBE0-D3(BJ)": {"bonds_to_the_centre": [{"ligand": "F", "count": 2, "distances_Å": {"Mn–F": 1.787}, "bond_order": 0.52, "relaxed_force_constant_N_per_m": 372, "ligand's_intrinsic_charge_e": -0.71}], "angles_degrees": {"F–Mn–F": [180]}, "centre's_charge_e": {"intrinsic": 1.43, "Bader": 1.5}, "centre's_intrinsic_spin_population": 4.86, "dipole_moment_D": 0.0, "highest_filled_level_eV": -8.75, "orbital_gap_eV": 6.09, "zero_point_energy_kJ_per_mol": 9.5, "entropy_at_298_K_J_per_mol_K": 271, "strongest_harmonic_infrared_bands_[cm⁻¹,km/mol]": [[129, 85], [738, 237]], "atoms_Å": "Mn 0.000 0.000 0.000; F 1.672 -0.153 0.613; F -1.672 0.153 -0.614"}}, {"species": "F", "name": "fluorine atom", "formula": "F", "smiles": "[F]", "spin": "doublet", "⟨S²⟩_in_ωB97M-V": 0.752}], "run_times": ["search over shapes, conformers and spins, with the learned potential OrbMol-v2, 2 runs (3 to 4 atoms): 16 to 27 s each on 4 vCPUs (AMD EPYC).", "PBE0-D3(BJ) relaxations and vibrations, in the DFT code, 3 runs (1 to 4 atoms): 4 to 1,381 s each on 4 vCPUs (AMD EPYC).", "single points in four functionals, with PBE0's charges and bond orders, in the DFT code, 3 runs (1 to 4 atoms): 3 to 87 s each on 4 vCPUs (AMD EPYC).", "CCSD(T) in a triple-zeta basis, and MP2 in a quadruple-zeta one, in the DFT code (4 atoms): 102 s on 8 vCPUs (AMD EPYC).", "CCSD(T) in a triple-zeta basis, and MP2 in a quadruple-zeta one, in the DFT code, 2 runs (1 to 3 atoms): 4 to 19 s each on 4 vCPUs (AMD EPYC).", "PBE0-D3(BJ) single points of the two unrelaxed fragments, in the DFT code (3 atoms): 8 s on 4 vCPUs (AMD EPYC)."]}